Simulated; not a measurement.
{"formula": "SmFeO3", "space_group": "Pnma", "property": "relaxed structure and ground state", "method": {"name": "optB86b-vdW", "program": "VASP 6.6.1", "in_general": "The crystal is relaxed with density functional theory in VASP, a plane-wave PAW code, using optB86b-vdW, a nonlocal van der Waals functional, with spin. DFT starts from a learned potential's guess (PET-MAD or PET-OMat) where that lies near the starting structure, and from the starting structure too where the guess goes far. A few collinear magnetic orders are tried wherever a moment survives, and the relaxation keeps the starting symmetry unless such an order lowers it. All this is at 0 K, for perfectly ordered crystals, without zero-point energy, spin–orbit coupling or a Hubbard U. VASP gives the energies, forces and stresses, and our own optimiser moves the atoms and the cell, with the stress corrected for the finite cutoff.", "caveats": ["Sm's empty 4f level may really lie below the conduction band, and narrow the gap.", "Holding 4f in the core can leave false steps in formation energy against La and Lu, which keep it in the valence. We haven't measured them in optB86b-vdW. A frozen 4f shell overstates the lanthanides' contraction. In our r²SCAN tests against measured cells, insulators' volumes were typically 2% too large with Pr or Nd and 1 to 2% too small with Dy to Tm, against 0.5% too large with Y, La or Lu.", "This functional's exchange is a GGA's, which makes a magnetic insulator's gap far too narrow, or closes it. In our test rev-vdW-DF2 gave NiCl₂ 1.0 eV, where HSE06 gave 4.2.", "Our PAW files hold the 4f electrons of Sm in the core, as those of a trivalent ion, so its 4f moments and levels are left out unless a method treats that shell by name."]}, "notes": ["Sm is calculated as trivalent, with its 4f electrons held in the core, so their moment and levels are left out.", "This functional's exchange is a GGA's, which makes a magnetic insulator's gap far too narrow, or closes it. In our test rev-vdW-DF2 gave NiCl₂ 1.0 eV, where HSE06 gave 4.2."], "values": {"volume_Å3_per_atom": 11.6, "density_g_per_cm3": 7.28, "band_gap_eV": 0.53, "least_direct_gap_eV": 0.53, "magnetic_order_without_4f_moments": "antiferromagnetic", "net_spin_moment_without_4f_moments_μB_per_formula_unit": 0.0, "largest_atomic_spin_moment_without_4f_moments_μB": 3.51}, "structure": {"cell": {"a": 5.662, "b": 7.657, "c": 5.351}, "sites": [["Sm", "4c", 0.066, 0.25, 0.517], ["Fe", "4a", 0, 0, 0], ["O", "4c", 0.4709, 0.25, 0.4029], ["O", "8d", 0.199, 0.5504, 0.3021]], "relaxed_in": "optB86b-vdW", "starting_structure": "a measured one from the Crystallography Open Database", "before_relaxation": {"space_group": "Pnma", "cell": {"a": 5.592, "b": 7.706, "c": 5.398}, "sites": [["Sm", "4c", 0.0555, 0.25, 0.5147], ["Fe", "4a", 0, 0, 0], ["O", "4c", 0.474, 0.25, 0.408], ["O", "8d", 0.199, 0.545, 0.303]]}}, "measured": ["Measured at an unlisted temperature: a = 5.592 Å, b = 7.706 Å and c = 5.398 Å (Sangaletti et al., Journal of the European Ceramic Society 21, 719, 2001; COD 1526441). The relaxed volume is 0.3% smaller. In the measured cell, the relaxed fractional coordinates put every atom within 0.06 Å of its measured place."], "notes_on_the_results": {"notes": ["Relaxed SmFeO₃: space group Pnma, 20 atoms in the primitive cell, 11.60 Å³ per atom, 7.28 g/cm³", "Neighbours: Sm has 8 O at 2.31 to 2.68 Å [1 more O at 3.15 Å]. Fe has 6 O (2 at 1.99, 2 at 2.01 and 2 at 2.04 Å) [FeO₆ octahedron]. O1 has 2 Fe at 1.99 Å (148° apart) and 2 Sm at 2.31 and 2.37 Å. O2 has 2 Fe at 2.01 and 2.04 Å (148° apart) and 3 Sm (1 at 2.35, 1 at 2.54 and 1 at 2.68 Å). The shortest Sm–Fe distance is 3.12 Å, Sm–Sm 3.77 Å and Fe–Fe 3.83 Å.", "Elemental Fe couldn't be calculated in optB86b-vdW, so there is no formation energy.", "Holding 4f in the core can leave false steps in formation energy against La and Lu, which keep it in the valence. We haven't measured them in optB86b-vdW. A frozen 4f shell overstates the lanthanides' contraction. In our r²SCAN tests against measured cells, insulators' volumes were typically 2% too large with Pr or Nd and 1 to 2% too small with Dy to Tm, against 0.5% too large with Y, La or Lu. Sm's empty 4f level may really lie below the conduction band, and narrow the gap.", "Magnetism: antiferromagnetic, with no net moment. Spins are opposed in all of the Fe–Fe pairs at 3.83 Å and in all at 3.90 Å. The spins form alternating (110) layers, 2.3 Å apart. The pairs that O bridges at over 140° are Fe–O–Fe at 3.83 Å (148°) and 3.90 Å (148°), all opposed. The moments within atomic spheres, whose radii are about 0.4 of each atom's shortest bond and so grow with it, are Fe ±3.51 μB. Sm's 4f moment is left out, since its 4f electrons are held in the core.", "This is the lowest state found from 31 collinear starts. On one structure close to the final one, rougher runs with fewer k-points give the states these energies in meV per Fe, by the share of Fe–Fe pairs that are opposed: this order (all at 3.83 Å and all at 3.90 Å), −178; none at 3.83 Å and all at 3.90 Å, −84; half at 3.83 Å and half at 3.90 Å, −33; none at 3.83 Å and half at 3.90 Å, −28; parallel, 0. With each relaxed and with the full k-points, this state lies 118 meV per Fe below parallel spins. The list leaves out further states, from −18.0 up. In the list, the states at −84, −33, −28 and 0 are metals.", "Band gap (optB86b-vdW): 0.53 eV, direct, at the zone-boundary point k = (0, 0.5, 0.5). Here k is in the reciprocal axes of the conventional cell."]}, "run_times": {"this_calculation": ["VASP, optB86b-vdW single point, 39 runs: from 67 s (20 atoms, 24 k-points, spin-polarised, light settings) to 43 min (80 atoms, 16 k-points, spin-polarised, light settings) on 32 vCPUs, summing to 3.9 h.", "The learned potential PET-OMat, finite-difference Hessian to precondition DFT's relaxation, 6 runs: from 11 s (20 atoms) to 17 s (40 atoms) on 4 vCPUs, summing to 80 s.", "VASP, optB86b-vdW relaxation, 6 runs (spin-polarised): from 8.6 min (20 atoms, 54 k-points, 4 steps) to 50 min (40 atoms, 50 k-points, 6 steps) on 32 vCPUs, summing to 2.6 h.", "VASP, optB86b-vdW single point with band energies (20 atoms, 96 k-points, bands at 181 k-points, spin-polarised): 20 min on 32 vCPUs (AMD EPYC).", "Together these used 218 vCPU-hours."]}}